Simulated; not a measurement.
{"formula": "CsNa2Cd2F7", "space_group": "I4/mmm", "property": "electric field gradients and quadrupole couplings", "method": {"name": "r²SCAN", "program": "dft", "known_error": "In our tests on 74 crystals, 83 quadrupole couplings of various elements lay typically 10% from the measured ones, and within 25% four times in five, though small ones can be far off."}, "notes": ["The gradients are for atoms at rest. Vzz is the tensor's principal value of largest size. A coupling is the size of eQVzz/h, for the isotope's tabulated quadrupole moment Q (Stone, IAEA, INDC(NDS)-0833, 2021). A site's number counts its element's sites in the structure's order.", "The remaining notes are on the crystal's structure and ground state.", "The gap of a halide in r²SCAN is typically 25 to 35% too narrow, by our tests."], "values": {"sites": {"Cs": {"Vzz_1e21_V_per_m2": -3.1, "asymmetry": 0.0, "isotope": "133Cs", "quadrupole_coupling_size_MHz": 0.257, "highest_NQR_line_MHz": 0.055}, "Na": {"Vzz_1e21_V_per_m2": 0.54, "asymmetry": 0.0, "Vzz_axis": "along c (towards a neighbouring F)", "isotope": "23Na", "quadrupole_coupling_size_MHz": 1.36, "highest_NQR_line_MHz": 0.68}, "Cd": {"Vzz_1e21_V_per_m2": -1.76, "asymmetry": 0.0}, "F1": {"Vzz_1e21_V_per_m2": 8.95, "asymmetry": 0.0}, "F2": {"Vzz_1e21_V_per_m2": 3.59, "asymmetry": 0.0}, "F3": {"Vzz_1e21_V_per_m2": 8.44, "asymmetry": 0.25}}}, "structure": {"cell": {"a": 4.492, "c": 18.754}, "sites": [["Cs", "2a", 0, 0, 0], ["Na", "4d", 0, 0.5, 0.25], ["Cd", "4e", 0, 0, 0.3826], ["F", "2b", 0, 0, 0.5], ["F", "4e", 0, 0, 0.2646], ["F", "8g", 0, 0.5, 0.1227]], "relaxed_in": "r²SCAN", "starting_structure": "a calculated one from the Alexandria database"}, "ground_state": {"method": "r²SCAN", "program": "dft", "energy_above_hull_meV_per_atom": 21, "magnetic_order": "none"}, "run_times": {"this_property": ["r²SCAN single point with electric field gradients (12 atoms, 243 k-points): 12 s on 4 vCPUs (Intel Xeon)."]}}